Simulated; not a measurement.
{"formula": "AgCrTiS4", "space_group": "I2_12_12_1", "property": "magnetic ground state among collinear orders", "method": {"name": "r²SCAN", "program": "dft", "known_error": "On insulators without a U in our tests, it told rightly whether a magnet has a net moment or is an antiferromagnet in 124 of 135, missed measured ordered moments by 0.4 μB on average, and gave an order to 9 of 22 that really have none. Its competing phases and elements may have used any of our builds. Put on one zero, their energies agreed within 0.13 meV per atom in nine of ten, but about one magnetic run in fifty ended in another state."}, "notes": ["The moments are spins alone, and a site's is that within a sphere whose radius is about 0.4 of its atom's shortest bond.", "A label such as S2 counts that element's sites, in the structure's order."], "caution": "Some of these results are doubtful; see the notes after them.", "values": {"magnetic_order": "antiferromagnetic", "kind_of_order_is_decided_in_this_method": true, "net_moment_μB_per_formula_unit": 0.0, "site_moments_μB": {"Cr": [2.77, -2.77], "S2": [0.05, -0.05]}, "list_of_orders": [{"order": "the ground state's order (spins opposed in none of the Cr–Cr pairs at 3.66 Å and all at 6.23 Å)", "energy_meV_per_magnetic_atom": -5.9}, {"order": "spins opposed in none of the Cr–Cr pairs at 3.66 Å and half at 6.23 Å", "energy_meV_per_magnetic_atom": -2.6}, {"order": "parallel spins", "energy_meV_per_magnetic_atom": 0}, {"order": "spins opposed in half of the Cr–Cr pairs at 3.66 Å and none at 6.23 Å", "energy_meV_per_magnetic_atom": 7.1}, {"order": "spins opposed in all of the Cr–Cr pairs at 3.66 Å and none at 6.23 Å", "energy_meV_per_magnetic_atom": 19.3}]}, "structure": {"cell": {"a": 7.219, "b": 7.323, "c": 10.188}, "sites": [["Ag", "4c", 0, 0.25, 0.1273], ["Cr", "4a", 0.4984, 0, 0.25], ["Ti", "4b", 0.25, 0.766, 0], ["S", "8d", 0.003, 0.4764, 0.5114], ["S", "8d", 0.2201, 0.2516, 0.7376]], "relaxed_in": "r²SCAN", "starting_structure": "a calculated one from the Materials Project"}, "ground_state": {"method": "r²SCAN", "program": "dft", "energy_above_hull_meV_per_atom": 4}, "notes_on_the_results": {"notes": ["By their coarse meshes of k-points, the list's energies can be several meV off.", "The crystal's relaxation began in space group C2 with 14 atoms in the primitive cell, and ended within 0.03 Å of the higher symmetry of space group I2_12_12_1.", "Spins are parallel out to 3.66 Å, and opposed in all of the Cr–Cr pairs at 6.23 Å and in all at 6.26 Å. The spins form alternating (001) layers, 5.1 Å apart.", "This is the lowest state found from 11 collinear starts. The list's distances and energies, per Cr, are from rougher runs with fewer k-points, on the structure relaxed from parallel spins. With the two compared states relaxed and with the full k-points, this state lies 6.3 meV per Cr below parallel spins. The list leaves out further states, from +7.7 up.", "Calculated moments can open a gap as narrow as this crystal's in one that is really a metal, as r²SCAN's do in TaSe₂, though a real gap may also be wider."]}}